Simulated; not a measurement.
{"formula": "Y5Ge3", "space_group": "P6_3/mcm", "property": "relaxed structure and formation energy", "method": {"name": "r²SCAN", "program": "dft", "known_error": "On alloys and other crystals with few anions or none in our tests, it missed measured formation enthalpies by 0.05 eV per atom and volumes by 1.5% on average."}, "notes": ["A learned potential took the relaxation's first steps, and DFT finished it. No distortion of lower symmetry was looked for, except any that an order of spins or orbitals brings, so the crystal may be unstable against one.", "The hull is built from a list of measured and predicted phases of these elements, in the same method. Most of those were relaxed by a learned potential and then loosely by DFT, which in a few left the potential's cell as it was.", "In our tests the cohesive energies of 22 transition metals missed by 0.4 eV per atom on average, and a compound carries its elements' errors in proportion.", "The states at the Fermi level are averaged over about 0.1 eV.", "A label such as Y1 counts that element's sites, in the structure's order.", "The formation energy is relative to hcp Y (ferromagnetic in r²SCAN, unlike the real metal; the moments lower it by about 40 meV per atom) and diamond Ge.", "Our list of phases has no other structure of this formula, so none was compared."], "values": {"formation_energy_eV_per_atom": -0.927, "energy_above_hull_meV_per_atom": 0, "cohesive_energy_eV_per_atom": 4.96, "band_gap_eV": 0.0, "states_at_fermi_level_per_eV_per_atom": 0.49, "unenhanced_sommerfeld_coefficient_mJ_per_K2_per_mol_of_atoms": 1.17, "density_g_per_cm3": 5.46, "volume_Å3_per_atom": 25.17, "magnetic_order": "none", "dimensions_of_bonding": 3, "is_polar": false, "nearest_neighbours_Å": {"Y–Ge": 2.92}, "neighbours": {"Y1": "6 Ge at 3.07 Å and 8 Y (2 at 3.22 and 6 at 3.66 Å)", "Y2": "5 Ge (2 at 2.92, 1 at 3.09 and 2 at 3.46 Å) and 6 Y (2 at 3.58 and 4 at 3.66 Å)", "Ge": "9 Y (7 at 2.92 to 3.09 and 2 at 3.46 Å)"}, "shortest_distances_of_other_pairs_Å": {"Ge–Ge": 3.7}, "lowest_mixture_of_other_formulas": [{"formula": "Y4Ge3", "space_group": "I-43d", "share_of_atoms": 0.875, "formation_energy_eV_per_atom": -1.013, "structure_is_by_analogy": true}, {"formula": "Y", "share_of_atoms": 0.125}], "energy_above_that_mixture_meV_per_atom": -41}, "measured": ["The measured enthalpy of formation is −0.931 ± 0.052 eV per atom, at 298 K, taken here to be of the form with space group P6_3/mcm (quoted by a paper on the web site new-compnano.kpi.ua).", "A measured enthalpy of formation is usually for about 298 K, and from the elements in their standard states. It includes zero-point motion and the heat that the compound and its elements take up from 0 K, which a calculated formation energy leaves out.", "Measured: band gap 0 eV (metallic, no gap).", "Measured: density 5.4 g/cm³ (hexagonal).", "Measured: formation enthalpy -719 kJ/mol (give or take 0.052, at 298 K).", "Measured: formation enthalpy -718.4 kJ/mol, or -0.9307 eV/atom (298.15 K)."], "structure": {"cell": {"a": 8.496, "c": 6.442}, "sites": [["Y", "4d", "1/3", "2/3", 0], ["Y", "6g", 0.2429, 0, 0.25], ["Ge", "6g", 0.6069, 0, 0.25]], "relaxed_in": "r²SCAN", "before_relaxation": {"source": "a calculated one from the Materials Project", "space_group": "P6_3/mcm", "cell": {"a": 8.493, "c": 6.445}, "sites": [["Y", "4d", "1/3", "2/3", 0], ["Y", "6g", 0.243, 0, 0.25], ["Ge", "6g", 0.6066, 0, 0.25]]}}, "notes_on_the_results": {"notes": ["The relaxed crystal is itself among the listed phases, one from the Materials Project, and the Materials Project or the COD lists a sample in its space group.", "No lower state came from starting with parallel or opposed spins."]}, "run_times": {"relaxation_and_ground_state": ["r²SCAN single point, 3 runs (16 atoms): from 18 s (150 k-points, light settings) to 41 s (288 k-points) on 4 vCPUs, summing to 90 s.", "r²SCAN single point, 8 runs (spin-polarised, light settings): from 9 s (16 atoms, 150 k-points) to 66 s (32 atoms, 75 k-points) on 16 vCPUs (AMD EPYC), summing to 4.4 min.", "r²SCAN relaxation (16 atoms, 150 k-points, 4 steps): 15 s on 16 vCPUs (AMD EPYC).", "r²SCAN single point with band energies (16 atoms, 150 k-points, bands at 68 k-points): 11 s on 16 vCPUs (AMD EPYC).", "Together these used 83 vCPU-minutes."]}}